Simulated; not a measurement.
{"material": "amorphous Al₀.₈Y₀.₂O₁.₅ on GaN", "family": "amorphous insulators on GaN and silicon carbide", "design": {"channel": "GaN", "host": "Al", "guest": "Y", "share": 0.2, "nitrogen": 0}, "what": "one periodic stack of amorphous Al₀.₈Y₀.₂O₁.₅ and GaN(0001), with two interfaces", "formula": "Al40Ga120Y10H18N120O84", "method": "Quenched from the melt with the learned potential PET-MAD, and partly relaxed in r²SCAN with the channel's inner planes held. The barriers use this stack's line-up, HSE06 edges for the channel, and dielectric-dependent PBE0 edges for the vibrating glass. The channel is two mirrored halves, whose backs are capped with hydrogen and face each other across a gap.", "check_against_measurements": {"summary": "Barriers for holes were compared with 18 photoemission values from three groups, mostly of simple oxides on GaN. A change of insulator within one group's values was 0.63 eV off, against 1.03 eV for predicting no change, but among the metal oxides alone it was hardly better than predicting no change. Barriers for electrons failed the same check (1.6 eV off, no better than no change), and oxynitrides, the interface's own dipole and the other properties are unchecked.", "properties": {"barrier for holes": {"bar": "missed, with an error in a change of 0.63 eV, where 0.5 was allowed and predicting no change gives 1.03", "least_change_taken_as_resolved": "0.65 eV"}}, "failed": {"barrier for electrons": "an error in a change of 1.63 eV, against a bar of 0.50 and 1.60 for predicting no change"}}, "known_limit": "Against 12 measured cases on GaN and SiC, ten of this method's conduction edges were within about 0.8 eV, as often high as low. MgO's was about 3 eV too low, and that of an oxide of Al and Ti 1.5 eV too high. So a change in the barrier for electrons between insulators was no better than predicting none.", "caveats": ["By our own rule, a cell is partly crystallised if its cations' strongest Bragg peak is over half a perfect crystal's. Glassy ones have 0.15 to 0.4 of it, and some lie between.", "The hybrid's gaps of these glasses can miss those of real films by about 2 eV either way. Silica's is 9.9 eV against a measured 8.9 (Afanas'ev and Stesmans, 2000), and MgO's barriers on GaN are 2.3 eV for holes and 0.1 for electrons, against a measured 1.2 and 2.8 (Supardan and colleagues, 2019)."], "against_photoemission": "This very pair wasn't compared. In the check's Al₂O₃ on GaN, the insulator's conduction edge over the channel's valence edge is 0.13 eV above the median of 3 series of measurements (whose values span 0.8 eV), and the barrier for holes is within 0.1 eV of the median of 2 series of measurements (whose values span 0.8 eV). This design may miss by another amount.", "quench_ps": 13.8, "partly_crystallised": false, "strongest_bragg_peak_of_the_cations": 0.182, "barriers_ev": {"electrons": 1.532, "holes": 2.207}, "r2scan_gap_at_one_k_point_ev": 2.024, "largest_force_left_ev_angstrom": 0.101, "structure_from_learned_potential": {"lattice_angstrom": [[9.567, 5.524, 0.0], [-9.567, 5.524, 0.0], [0.0, 0.0, 45.758]], "sites_fractional": [["Ga", 0.0024, 0.5033, 0.6165], ["Ga", 0.1679, 0.8321, 0.6128], ["Ga", 0.0043, 0.0018, 0.6121], ["Ga", 0.1649, 0.3296, 0.6133], ["Ga", 0.3346, 0.6602, 0.6122], ["Ga", 0.3335, 0.1613, 0.6136], ["Ga", 0.4993, 0.4946, 0.6101], ["Ga", 0.666, 0.8296, 0.6149], ["Ga", 0.5007, 0.9902, 0.6103], ["Ga", 0.6698, 0.338, 0.6126], ["Ga", 0.832, 0.6708, 0.6172], ["Ga", 0.8374, 0.1693, 0.6159], ["N", 0.169, 0.6654, 0.6001], ["N", 0.3348, 0.9959, 0.5983], ["N", 0.1704, 0.1672, 0.5986], ["N", 0.3303, 0.4941, 0.5981], ["N", 0.5014, 0.8246, 0.5979], ["N", 0.4989, 0.3266, 0.5981], ["N", 0.667, 0.6655, 0.5994], ["N", 0.8332, 0.9991, 0.6008], ["N", 0.6696, 0.1667, 0.6003], ["N", 0.8377, 0.5067, 0.601], ["N", 0.9988, 0.8317, 0.5998], ["N", 0.0009, 0.3367, 0.6001], ["Ga", 0.1663, 0.666, 0.557], ["Ga", 0.3332, 0.9996, 0.5561], ["Ga", 0.1677, 0.1673, 0.5563], ["Ga", 0.3323, 0.499, 0.556], ["Ga", 0.5004, 0.8314, 0.5559], ["Ga", 0.4995, 0.3315, 0.556], ["Ga", 0.6679, 0.6675, 0.5569], ["Ga", 0.8327, 0.0, 0.5574], ["Ga", 0.6681, 0.1674, 0.557], ["Ga", 0.8348, 0.5021, 0.5577], ["Ga", 0.999, 0.8324, 0.557], ["Ga", 0.0001, 0.3343, 0.5573], ["N", 0.0, 0.5, 0.5424], ["N", 0.1667, 0.8333, 0.5424], ["N", 0.0, 0.0, 0.5424], ["N", 0.1667, 0.3333, 0.5424], ["N", 0.3333, 0.6667, 0.5424], ["N", 0.3333, 0.1667, 0.5424], ["N", 0.5, 0.5, 0.5424], ["N", 0.6667, 0.8333, 0.5424], ["N", 0.5, 0.0, 0.5424], ["N", 0.6667, 0.3333, 0.5424], ["N", 0.8333, 0.6667, 0.5424], ["N", 0.8333, 0.1667, 0.5424], ["Ga", 0.0, 0.5, 0.4997], ["Ga", 0.1667, 0.8333, 0.4997], ["Ga", 0.0, 0.0, 0.4997], ["Ga", 0.1667, 0.3333, 0.4997], ["Ga", 0.3333, 0.6667, 0.4997], ["Ga", 0.3333, 0.1667, 0.4997], ["Ga", 0.5, 0.5, 0.4997], ["Ga", 0.6667, 0.8333, 0.4997], ["Ga", 0.5, 0.0, 0.4997], ["Ga", 0.6667, 0.3333, 0.4997], ["Ga", 0.8333, 0.6667, 0.4997], ["Ga", 0.8333, 0.1667, 0.4997], ["N", 0.1667, 0.6667, 0.4857], ["N", 0.3333, 1.0, 0.4857], ["N", 0.1667, 0.1667, 0.4857], ["N", 0.3333, 0.5, 0.4857], ["N", 0.5, 0.8333, 0.4857], ["N", 0.5, 0.3333, 0.4857], ["N", 0.6667, 0.6667, 0.4857], ["N", 0.8333, 1.0, 0.4857], ["N", 0.6667, 0.1667, 0.4857], ["N", 0.8333, 0.5, 0.4857], ["N", 0.0, 0.8333, 0.4857], ["N", 1.0, 0.3333, 0.4857], ["Ga", 0.1667, 0.6667, 0.4429], ["Ga", 0.3333, 1.0, 0.4429], ["Ga", 0.1667, 0.1667, 0.4429], ["Ga", 0.3333, 0.5, 0.4429], ["Ga", 0.5, 0.8333, 0.4429], ["Ga", 0.5, 0.3333, 0.4429], ["Ga", 0.6667, 0.6667, 0.4429], ["Ga", 0.8333, 1.0, 0.4429], ["Ga", 0.6667, 0.1667, 0.4429], ["Ga", 0.8333, 0.5, 0.4429], ["Ga", 0.0, 0.8333, 0.4429], ["Ga", 1.0, 0.3333, 0.4429], ["N", 0.0, 0.5, 0.4289], ["N", 0.1667, 0.8333, 0.4289], ["N", 0.0, 0.0, 0.4289], ["N", 0.1667, 0.3333, 0.4289], ["N", 0.3333, 0.6667, 0.4289], ["N", 0.3333, 0.1667, 0.4289], ["N", 0.5, 0.5, 0.4289], ["N", 0.6667, 0.8333, 0.4289], ["N", 0.5, 0.0, 0.4289], ["N", 0.6667, 0.3333, 0.4289], ["N", 0.8333, 0.6667, 0.4289], ["N", 0.8333, 0.1667, 0.4289], ["Ga", 0.0, 0.5, 0.3861], ["Ga", 0.1667, 0.8333, 0.3861], ["Ga", 0.0, 0.0, 0.3861], ["Ga", 0.1667, 0.3333, 0.3861], ["Ga", 0.3333, 0.6667, 0.3861], ["Ga", 0.3333, 0.1667, 0.3861], ["Ga", 0.5, 0.5, 0.3861], ["Ga", 0.6667, 0.8333, 0.3861], ["Ga", 0.5, 0.0, 0.3861], ["Ga", 0.6667, 0.3333, 0.3861], ["Ga", 0.8333, 0.6667, 0.3861], ["Ga", 0.8333, 0.1667, 0.3861], ["N", 0.1667, 0.6667, 0.3722], ["N", 0.3333, 1.0, 0.3722], ["N", 0.1667, 0.1667, 0.3722], ["N", 0.3333, 0.5, 0.3722], ["N", 0.5, 0.8333, 0.3722], ["N", 0.5, 0.3333, 0.3722], ["N", 0.6667, 0.6667, 0.3722], ["N", 0.8333, 1.0, 0.3722], ["N", 0.6667, 0.1667, 0.3722], ["N", 0.8333, 0.5, 0.3722], ["N", 0.0, 0.8333, 0.3722], ["N", 1.0, 0.3333, 0.3722], ["H", 0.3333, 1.0, 0.3499], ["H", 0.1667, 0.1667, 0.3499], ["H", 0.3333, 0.5, 0.3499], ["H", 0.5, 0.8333, 0.3499], ["H", 0.6667, 0.6667, 0.3499], ["H", 0.6667, 0.1667, 0.3499], ["H", 0.8333, 0.5, 0.3499], ["H", 0.0, 0.8333, 0.3499], ["H", 1.0, 0.3333, 0.3499], ["Ga", 0.9937, 0.4989, 0.0019], ["Ga", 0.1685, 0.8341, 0.0002], ["Ga", 0.9977, 0.9952, 0.0017], ["Ga", 0.1658, 0.3271, 0.0026], ["Ga", 0.3307, 0.6616, 0.9981], ["Ga", 0.3337, 0.1647, 0.0018], ["Ga", 0.4956, 0.4937, 0.9991], ["Ga", 0.6648, 0.8299, 1.0], ["Ga", 0.4976, 0.9952, 0.9983], ["Ga", 0.6644, 0.3354, 0.0016], ["Ga", 0.8305, 0.6652, 0.0021], ["Ga", 0.8368, 0.1682, 0.9984], ["N", 0.1651, 0.6642, 0.0131], ["N", 0.3351, 0.9977, 0.0148], ["N", 0.1647, 0.1591, 0.0154], ["N", 0.3311, 0.4978, 0.014], ["N", 0.4976, 0.8294, 0.013], ["N", 0.4973, 0.3312, 0.0156], ["N", 0.6617, 0.6624, 0.014], ["N", 0.8309, 0.9999, 0.0137], ["N", 0.6671, 0.1651, 0.0115], ["N", 0.8304, 0.5002, 0.016], ["N", 0.9999, 0.8307, 0.0145], ["N", 0.9991, 0.3333, 0.0142], ["Ga", 0.1673, 0.6666, 0.0563], ["Ga", 0.3339, 0.9996, 0.0569], ["Ga", 0.1669, 0.1654, 0.0576], ["Ga", 0.334, 0.5007, 0.0566], ["Ga", 0.4996, 0.8328, 0.056], ["Ga", 0.4995, 0.3335, 0.0574], ["Ga", 0.6654, 0.6656, 0.0567], ["Ga", 0.8327, 0.0004, 0.0566], ["Ga", 0.6666, 0.166, 0.0558], ["Ga", 0.833, 0.5001, 0.0578], ["Ga", 0.0005, 0.8332, 0.0571], ["Ga", 0.9996, 0.333, 0.0569], ["N", 0.0, 0.5, 0.0707], ["N", 0.1667, 0.8333, 0.0707], ["N", 0.0, 0.0, 0.0707], ["N", 0.1667, 0.3333, 0.0707], ["N", 0.3333, 0.6667, 0.0707], ["N", 0.3333, 0.1667, 0.0707], ["N", 0.5, 0.5, 0.0707], ["N", 0.6667, 0.8333, 0.0707], ["N", 0.5, 0.0, 0.0707], ["N", 0.6667, 0.3333, 0.0707], ["N", 0.8333, 0.6667, 0.0707], ["N", 0.8333, 0.1667, 0.0707], ["Ga", 0.0, 0.5, 0.1135], ["Ga", 0.1667, 0.8333, 0.1135], ["Ga", 0.0, 0.0, 0.1135], ["Ga", 0.1667, 0.3333, 0.1135], ["Ga", 0.3333, 0.6667, 0.1135], ["Ga", 0.3333, 0.1667, 0.1135], ["Ga", 0.5, 0.5, 0.1135], ["Ga", 0.6667, 0.8333, 0.1135], ["Ga", 0.5, 0.0, 0.1135], ["Ga", 0.6667, 0.3333, 0.1135], ["Ga", 0.8333, 0.6667, 0.1135], ["Ga", 0.8333, 0.1667, 0.1135], ["N", 0.1667, 0.6667, 0.1275], ["N", 0.3333, 1.0, 0.1275], ["N", 0.1667, 0.1667, 0.1275], ["N", 0.3333, 0.5, 0.1275], ["N", 0.5, 0.8333, 0.1275], ["N", 0.5, 0.3333, 0.1275], ["N", 0.6667, 0.6667, 0.1275], ["N", 0.8333, 1.0, 0.1275], ["N", 0.6667, 0.1667, 0.1275], ["N", 0.8333, 0.5, 0.1275], ["N", 0.0, 0.8333, 0.1275], ["N", 1.0, 0.3333, 0.1275], ["Ga", 0.1667, 0.6667, 0.1703], ["Ga", 0.3333, 1.0, 0.1703], ["Ga", 0.1667, 0.1667, 0.1703], ["Ga", 0.3333, 0.5, 0.1703], ["Ga", 0.5, 0.8333, 0.1703], ["Ga", 0.5, 0.3333, 0.1703], ["Ga", 0.6667, 0.6667, 0.1703], ["Ga", 0.8333, 1.0, 0.1703], ["Ga", 0.6667, 0.1667, 0.1703], ["Ga", 0.8333, 0.5, 0.1703], ["Ga", 0.0, 0.8333, 0.1703], ["Ga", 1.0, 0.3333, 0.1703], ["N", 0.0, 0.5, 0.1843], ["N", 0.1667, 0.8333, 0.1843], ["N", 0.0, 0.0, 0.1843], ["N", 0.1667, 0.3333, 0.1843], ["N", 0.3333, 0.6667, 0.1843], ["N", 0.3333, 0.1667, 0.1843], ["N", 0.5, 0.5, 0.1843], ["N", 0.6667, 0.8333, 0.1843], ["N", 0.5, 0.0, 0.1843], ["N", 0.6667, 0.3333, 0.1843], ["N", 0.8333, 0.6667, 0.1843], ["N", 0.8333, 0.1667, 0.1843], ["Ga", 0.0, 0.5, 0.227], ["Ga", 0.1667, 0.8333, 0.227], ["Ga", 0.0, 0.0, 0.227], ["Ga", 0.1667, 0.3333, 0.227], ["Ga", 0.3333, 0.6667, 0.227], ["Ga", 0.3333, 0.1667, 0.227], ["Ga", 0.5, 0.5, 0.227], ["Ga", 0.6667, 0.8333, 0.227], ["Ga", 0.5, 0.0, 0.227], ["Ga", 0.6667, 0.3333, 0.227], ["Ga", 0.8333, 0.6667, 0.227], ["Ga", 0.8333, 0.1667, 0.227], ["N", 0.1667, 0.6667, 0.241], ["N", 0.3333, 1.0, 0.241], ["N", 0.1667, 0.1667, 0.241], ["N", 0.3333, 0.5, 0.241], ["N", 0.5, 0.8333, 0.241], ["N", 0.5, 0.3333, 0.241], ["N", 0.6667, 0.6667, 0.241], ["N", 0.8333, 1.0, 0.241], ["N", 0.6667, 0.1667, 0.241], ["N", 0.8333, 0.5, 0.241], ["N", 0.0, 0.8333, 0.241], ["N", 1.0, 0.3333, 0.241], ["H", 0.3333, 1.0, 0.2633], ["H", 0.1667, 0.1667, 0.2633], ["H", 0.3333, 0.5, 0.2633], ["H", 0.5, 0.8333, 0.2633], ["H", 0.6667, 0.6667, 0.2633], ["H", 0.6667, 0.1667, 0.2633], ["H", 0.8333, 0.5, 0.2633], ["H", 0.0, 0.8333, 0.2633], ["H", 1.0, 0.3333, 0.2633], ["O", 0.1554, 0.2838, 0.9638], ["Al", 0.1318, 0.3669, 0.814], ["Y", 0.5266, 0.1446, 0.6708], ["O", 0.0975, 0.4535, 0.9218], ["O", 0.7857, 0.5665, 0.7576], ["O", 0.968, 0.9819, 0.9605], ["O", 0.0605, 0.1735, 0.9092], ["O", 0.4638, 0.6102, 0.9021], ["O", 0.2387, 0.8846, 0.8494], ["O", 0.2025, 0.998, 0.8073], ["O", 0.482, 0.4681, 0.8558], ["O", 0.879, 0.1925, 0.6552], ["Al", 0.7753, 0.8069, 0.6794], ["O", 0.9526, 0.3112, 0.8112], ["Y", 0.6157, 0.4767, 0.6825], ["O", 0.2826, 0.9878, 0.9075], ["O", 0.5178, 0.1998, 0.9188], ["Al", 0.4068, 0.585, 0.7849], ["O", 0.7597, 0.7152, 0.8046], ["Al", 0.0851, 0.8466, 0.8294], ["Al", 0.1675, 0.1042, 0.7789], ["O", 0.5073, 0.9592, 0.6497], ["O", 0.7654, 0.9861, 0.7993], ["Al", 0.4604, 0.906, 0.7222], ["O", 0.4606, 0.0993, 0.8667], ["Y", 0.1383, 0.6703, 0.93], ["O", 0.39, 0.3252, 0.9097], ["Al", 0.9338, 0.3548, 0.9375], ["Al", 0.1476, 0.835, 0.7396], ["Al", 0.7917, 0.4896, 0.8879], ["O", 0.0618, 0.1449, 0.7524], ["Al", 0.9973, 0.2522, 0.7402], ["Al", 0.8264, 0.8232, 0.9448], ["O", 0.9483, 0.4932, 0.9618], ["O", 0.4836, 0.8646, 0.858], ["Al", 0.7439, 0.6958, 0.748], ["Y", 0.9313, 0.5098, 0.7791], ["O", 0.0407, 0.0307, 0.6523], ["O", 0.4579, 0.2203, 0.8175], ["O", 0.8147, 0.1484, 0.7472], ["O", 0.3416, 0.1904, 0.7621], ["Al", 0.9998, 0.1533, 0.6725], ["O", 0.0225, 0.2726, 0.7023], ["O", 0.0211, 0.5286, 0.657], ["O", 0.0758, 0.7888, 0.7051], ["O", 0.3248, 0.1148, 0.6533], ["O", 0.4746, 0.9698, 0.9578], ["O", 0.125, 0.6848, 0.7584], ["Al", 0.3735, 0.1636, 0.8934], ["O", 0.2509, 0.5434, 0.8072], ["O", 0.5492, 0.9314, 0.7587], ["O", 0.3355, 0.8187, 0.6924], ["Al", 0.6288, 0.2766, 0.8326], ["O", 0.559, 0.6043, 0.7572], ["O", 0.0519, 0.4134, 0.7571], ["Al", 0.8338, 0.7937, 0.872], ["Al", 0.6643, 0.9602, 0.8671], ["O", 0.8334, 0.6789, 0.961], ["O", 0.5123, 0.7231, 0.8094], ["Al", 0.3408, 0.0051, 0.9446], ["O", 0.6506, 0.823, 0.6564], ["O", 0.3199, 0.7703, 0.9025], ["O", 0.356, 0.6422, 0.6532], ["Al", 0.3343, 0.4756, 0.6663], ["O", 0.6324, 0.2481, 0.7598], ["Al", 0.8033, 0.6097, 0.8237], ["O", 0.824, 0.357, 0.7077], ["Al", 0.3259, 0.0708, 0.8381], ["O", 0.6987, 0.821, 0.8554], ["O", 0.8024, 0.6867, 0.657], ["O", 0.676, 0.8236, 0.9593], ["O", 0.3374, 0.9682, 0.7386], ["O", 0.2053, 0.3729, 0.8504], ["O", 0.885, 0.1953, 0.9571], ["Al", 0.6908, 0.8154, 0.8155], ["O", 0.1905, 0.8517, 0.9603], ["O", 0.7016, 0.3282, 0.8677], ["Y", 0.5086, 0.8155, 0.9299], ["Al", 0.713, 0.2161, 0.7291], ["Al", 0.4838, 0.6345, 0.7244], ["Al", 0.7285, 0.9741, 0.7603], ["Al", 0.1749, 0.5725, 0.7406], ["O", 0.8996, 0.9741, 0.6966], ["O", 0.5338, 0.7987, 0.7084], ["O", 0.2776, 0.1741, 0.8601], ["O", 0.6986, 0.6793, 0.7092], ["O", 0.7949, 0.6192, 0.8624], ["O", 0.1734, 0.3295, 0.6546], ["Y", 0.3968, 0.6303, 0.8504], ["Al", 0.1612, 0.9862, 0.6699], ["O", 0.4738, 0.4673, 0.6494], ["O", 0.176, 0.0658, 0.7058], ["O", 0.9891, 0.9039, 0.8521], ["O", 0.7227, 0.4349, 0.8115], ["O", 0.1631, 0.2181, 0.8084], ["Y", 0.5586, 0.4004, 0.7732], ["Al", 0.5203, 0.4902, 0.893], ["O", 0.5871, 0.0737, 0.7092], ["O", 0.3447, 0.6131, 0.7497], ["O", 0.4624, 0.4531, 0.9601], ["O", 0.1515, 0.8317, 0.6531], ["Al", 0.9978, 0.9889, 0.7295], ["Al", 0.3372, 0.1379, 0.7253], ["Al", 0.3425, 0.3337, 0.8333], ["O", 0.6411, 0.0289, 0.9005], ["O", 0.983, 0.6747, 0.816], ["Al", 0.6509, 0.1963, 0.8985], ["O", 0.3643, 0.1617, 0.962], ["O", 0.7983, 0.338, 0.9157], ["O", 0.8286, 0.0979, 0.854], ["Al", 0.0136, 0.1464, 0.9452], ["O", 0.6593, 0.3456, 0.6526], ["O", 0.6497, 0.144, 0.8167], ["Al", 0.9753, 0.4012, 0.6866], ["Al", 0.1462, 0.7079, 0.6815], ["Y", 0.0538, 0.1417, 0.8646], ["O", 0.6643, 0.3824, 0.963], ["Y", 0.4755, 0.0631, 0.7802], ["Al", 0.8091, 0.1461, 0.8181], ["O", 0.9293, 0.6033, 0.9117], ["O", 0.6615, 0.4908, 0.9125], ["O", 0.4085, 0.4939, 0.7009], ["O", 0.8243, 0.8339, 0.9076], ["O", 0.814, 0.8799, 0.75], ["Al", 0.8057, 0.5217, 0.9427], ["Al", 0.3622, 0.9083, 0.8773], ["Al", 0.4804, 0.8087, 0.6703], ["Y", 0.2837, 0.4418, 0.9315], ["O", 0.1242, 0.5569, 0.7042], ["Al", 0.5008, 0.3252, 0.9431], ["O", 0.4155, 0.4374, 0.8002], ["O", 0.3267, 0.6488, 0.9574], ["O", 0.4855, 0.264, 0.7068], ["O", 0.0789, 0.9315, 0.7567]]}, "structure_after_r2scan": {"lattice_angstrom": [[9.567, 5.524, 0.0], [-9.567, 5.524, 0.0], [0.0, 0.0, 45.758]], "sites_fractional": [["Ga", 0.0037, 0.5038, 0.6156], ["Ga", 0.1695, 0.8333, 0.6117], ["Ga", 0.0058, 0.003, 0.6124], ["Ga", 0.1671, 0.3319, 0.6133], ["Ga", 0.3367, 0.6633, 0.6121], ["Ga", 0.3324, 0.161, 0.6141], ["Ga", 0.5013, 0.4962, 0.6104], ["Ga", 0.668, 0.8317, 0.6145], ["Ga", 0.5029, 0.9934, 0.6102], ["Ga", 0.672, 0.3404, 0.6123], ["Ga", 0.8349, 0.6743, 0.6167], ["Ga", 0.8396, 0.1696, 0.6153], ["N", 0.1709, 0.6664, 0.5996], ["N", 0.3369, 0.9983, 0.5981], ["N", 0.1714, 0.1688, 0.5988], ["N", 0.3328, 0.4967, 0.5984], ["N", 0.5031, 0.8274, 0.598], ["N", 0.4989, 0.3272, 0.5985], ["N", 0.6684, 0.6669, 0.5993], ["N", 0.835, 0.9995, 0.6003], ["N", 0.6717, 0.1692, 0.6002], ["N", 0.8395, 0.5091, 0.6006], ["N", 0.0009, 0.834, 0.5994], ["N", 0.0033, 0.3378, 0.5997], ["Ga", 0.1669, 0.6661, 0.5568], ["Ga", 0.3335, 0.0002, 0.5561], ["Ga", 0.1678, 0.1675, 0.5564], ["Ga", 0.3326, 0.4992, 0.5561], ["Ga", 0.5006, 0.8319, 0.5559], ["Ga", 0.4992, 0.3315, 0.5563], ["Ga", 0.6679, 0.6676, 0.5568], ["Ga", 0.8332, 1.0, 0.5573], ["Ga", 0.6684, 0.1678, 0.557], ["Ga", 0.8351, 0.5026, 0.5575], ["Ga", 0.999, 0.8328, 0.5568], ["Ga", 0.0005, 0.3344, 0.5572], ["N", 0.0, 0.5, 0.5424], ["N", 0.1667, 0.8333, 0.5424], ["N", 0.0, 0.0, 0.5424], ["N", 0.1667, 0.3333, 0.5424], ["N", 0.3333, 0.6667, 0.5424], ["N", 0.3333, 0.1667, 0.5424], ["N", 0.5, 0.5, 0.5424], ["N", 0.6667, 0.8333, 0.5424], ["N", 0.5, 0.0, 0.5424], ["N", 0.6667, 0.3333, 0.5424], ["N", 0.8333, 0.6667, 0.5424], ["N", 0.8333, 0.1667, 0.5424], ["Ga", 0.0, 0.5, 0.4997], ["Ga", 0.1667, 0.8333, 0.4997], ["Ga", 0.0, 0.0, 0.4997], ["Ga", 0.1667, 0.3333, 0.4997], ["Ga", 0.3333, 0.6667, 0.4997], ["Ga", 0.3333, 0.1667, 0.4997], ["Ga", 0.5, 0.5, 0.4997], ["Ga", 0.6667, 0.8333, 0.4997], ["Ga", 0.5, 0.0, 0.4997], ["Ga", 0.6667, 0.3333, 0.4997], ["Ga", 0.8333, 0.6667, 0.4997], ["Ga", 0.8333, 0.1667, 0.4997], ["N", 0.1667, 0.6667, 0.4857], ["N", 0.3333, 1.0, 0.4857], ["N", 0.1667, 0.1667, 0.4857], ["N", 0.3333, 0.5, 0.4857], ["N", 0.5, 0.8333, 0.4857], ["N", 0.5, 0.3333, 0.4857], ["N", 0.6667, 0.6667, 0.4857], ["N", 0.8333, 1.0, 0.4857], ["N", 0.6667, 0.1667, 0.4857], ["N", 0.8333, 0.5, 0.4857], ["N", 0.0, 0.8333, 0.4857], ["N", 1.0, 0.3333, 0.4857], ["Ga", 0.1667, 0.6667, 0.4429], ["Ga", 0.3333, 1.0, 0.4429], ["Ga", 0.1667, 0.1667, 0.4429], ["Ga", 0.3333, 0.5, 0.4429], ["Ga", 0.5, 0.8333, 0.4429], ["Ga", 0.5, 0.3333, 0.4429], ["Ga", 0.6667, 0.6667, 0.4429], ["Ga", 0.8333, 1.0, 0.4429], ["Ga", 0.6667, 0.1667, 0.4429], ["Ga", 0.8333, 0.5, 0.4429], ["Ga", 0.0, 0.8333, 0.4429], ["Ga", 1.0, 0.3333, 0.4429], ["N", 0.0, 0.5, 0.4289], ["N", 0.1667, 0.8333, 0.4289], ["N", 0.0, 0.0, 0.4289], ["N", 0.1667, 0.3333, 0.4289], ["N", 0.3333, 0.6667, 0.4289], ["N", 0.3333, 0.1667, 0.4289], ["N", 0.5, 0.5, 0.4289], ["N", 0.6667, 0.8333, 0.4289], ["N", 0.5, 0.0, 0.4289], ["N", 0.6667, 0.3333, 0.4289], ["N", 0.8333, 0.6667, 0.4289], ["N", 0.8333, 0.1667, 0.4289], ["Ga", 0.0, 0.5, 0.3861], ["Ga", 0.1667, 0.8333, 0.3861], ["Ga", 0.0, 0.0, 0.3861], ["Ga", 0.1667, 0.3333, 0.3861], ["Ga", 0.3333, 0.6667, 0.3861], ["Ga", 0.3333, 0.1667, 0.3861], ["Ga", 0.5, 0.5, 0.3861], ["Ga", 0.6667, 0.8333, 0.3861], ["Ga", 0.5, 0.0, 0.3861], ["Ga", 0.6667, 0.3333, 0.3861], ["Ga", 0.8333, 0.6667, 0.3861], ["Ga", 0.8333, 0.1667, 0.3861], ["N", 0.1667, 0.6667, 0.3722], ["N", 0.3333, 1.0, 0.3722], ["N", 0.1667, 0.1667, 0.3722], ["N", 0.3333, 0.5, 0.3722], ["N", 0.5, 0.8333, 0.3722], ["N", 0.5, 0.3333, 0.3722], ["N", 0.6667, 0.6667, 0.3722], ["N", 0.8333, 1.0, 0.3722], ["N", 0.6667, 0.1667, 0.3722], ["N", 0.8333, 0.5, 0.3722], ["N", 0.0, 0.8333, 0.3722], ["N", 1.0, 0.3333, 0.3722], ["H", 0.3333, 1.0, 0.3499], ["H", 0.1667, 0.1667, 0.3499], ["H", 0.3333, 0.5, 0.3499], ["H", 0.5, 0.8333, 0.3499], ["H", 0.6667, 0.6667, 0.3499], ["H", 0.6667, 0.1667, 0.3499], ["H", 0.8333, 0.5, 0.3499], ["H", 0.0, 0.8333, 0.3499], ["H", 1.0, 0.3333, 0.3499], ["Ga", 0.9929, 0.5013, 0.0017], ["Ga", 0.1673, 0.8368, 0.9999], ["Ga", 0.9967, 0.9971, 0.0011], ["Ga", 0.1652, 0.3294, 0.0021], ["Ga", 0.3301, 0.6648, 0.9979], ["Ga", 0.3327, 0.1672, 0.0018], ["Ga", 0.4951, 0.4968, 0.9992], ["Ga", 0.6642, 0.8323, 0.9995], ["Ga", 0.4965, 0.9984, 0.998], ["Ga", 0.6632, 0.3386, 0.0012], ["Ga", 0.8295, 0.6664, 0.0009], ["Ga", 0.8365, 0.1705, 0.9981], ["N", 0.1647, 0.6671, 0.013], ["N", 0.3342, 0.0002, 0.0146], ["N", 0.1634, 0.1611, 0.0151], ["N", 0.3302, 0.5004, 0.0139], ["N", 0.4975, 0.8324, 0.0127], ["N", 0.4963, 0.3335, 0.0156], ["N", 0.662, 0.6652, 0.0137], ["N", 0.8305, 0.0022, 0.0135], ["N", 0.6668, 0.1682, 0.0113], ["N", 0.8296, 0.5023, 0.0157], ["N", 0.9983, 0.8323, 0.0141], ["N", 0.9986, 0.3357, 0.014], ["Ga", 0.1672, 0.667, 0.0562], ["Ga", 0.3339, 0.0001, 0.0568], ["Ga", 0.1665, 0.1656, 0.0574], ["Ga", 0.3336, 0.5008, 0.0565], ["Ga", 0.4994, 0.8331, 0.0559], ["Ga", 0.4995, 0.3338, 0.0573], ["Ga", 0.6656, 0.666, 0.0565], ["Ga", 0.8326, 0.0005, 0.0565], ["Ga", 0.6666, 0.1665, 0.0557], ["Ga", 0.8327, 0.5006, 0.0576], ["Ga", 0.0001, 0.8332, 0.0568], ["Ga", 0.9995, 0.3334, 0.0568], ["N", 0.0, 0.5, 0.0707], ["N", 0.1667, 0.8333, 0.0707], ["N", 0.0, 0.0, 0.0707], ["N", 0.1667, 0.3333, 0.0707], ["N", 0.3333, 0.6667, 0.0707], ["N", 0.3333, 0.1667, 0.0707], ["N", 0.5, 0.5, 0.0707], ["N", 0.6667, 0.8333, 0.0707], ["N", 0.5, 0.0, 0.0707], ["N", 0.6667, 0.3333, 0.0707], ["N", 0.8333, 0.6667, 0.0707], ["N", 0.8333, 0.1667, 0.0707], ["Ga", 0.0, 0.5, 0.1135], ["Ga", 0.1667, 0.8333, 0.1135], ["Ga", 0.0, 0.0, 0.1135], ["Ga", 0.1667, 0.3333, 0.1135], ["Ga", 0.3333, 0.6667, 0.1135], ["Ga", 0.3333, 0.1667, 0.1135], ["Ga", 0.5, 0.5, 0.1135], ["Ga", 0.6667, 0.8333, 0.1135], ["Ga", 0.5, 0.0, 0.1135], ["Ga", 0.6667, 0.3333, 0.1135], ["Ga", 0.8333, 0.6667, 0.1135], ["Ga", 0.8333, 0.1667, 0.1135], ["N", 0.1667, 0.6667, 0.1275], ["N", 0.3333, 1.0, 0.1275], ["N", 0.1667, 0.1667, 0.1275], ["N", 0.3333, 0.5, 0.1275], ["N", 0.5, 0.8333, 0.1275], ["N", 0.5, 0.3333, 0.1275], ["N", 0.6667, 0.6667, 0.1275], ["N", 0.8333, 1.0, 0.1275], ["N", 0.6667, 0.1667, 0.1275], ["N", 0.8333, 0.5, 0.1275], ["N", 0.0, 0.8333, 0.1275], ["N", 1.0, 0.3333, 0.1275], ["Ga", 0.1667, 0.6667, 0.1703], ["Ga", 0.3333, 1.0, 0.1703], ["Ga", 0.1667, 0.1667, 0.1703], ["Ga", 0.3333, 0.5, 0.1703], ["Ga", 0.5, 0.8333, 0.1703], ["Ga", 0.5, 0.3333, 0.1703], ["Ga", 0.6667, 0.6667, 0.1703], ["Ga", 0.8333, 1.0, 0.1703], ["Ga", 0.6667, 0.1667, 0.1703], ["Ga", 0.8333, 0.5, 0.1703], ["Ga", 0.0, 0.8333, 0.1703], ["Ga", 1.0, 0.3333, 0.1703], ["N", 0.0, 0.5, 0.1843], ["N", 0.1667, 0.8333, 0.1843], ["N", 0.0, 0.0, 0.1843], ["N", 0.1667, 0.3333, 0.1843], ["N", 0.3333, 0.6667, 0.1843], ["N", 0.3333, 0.1667, 0.1843], ["N", 0.5, 0.5, 0.1843], ["N", 0.6667, 0.8333, 0.1843], ["N", 0.5, 0.0, 0.1843], ["N", 0.6667, 0.3333, 0.1843], ["N", 0.8333, 0.6667, 0.1843], ["N", 0.8333, 0.1667, 0.1843], ["Ga", 0.0, 0.5, 0.227], ["Ga", 0.1667, 0.8333, 0.227], ["Ga", 0.0, 0.0, 0.227], ["Ga", 0.1667, 0.3333, 0.227], ["Ga", 0.3333, 0.6667, 0.227], ["Ga", 0.3333, 0.1667, 0.227], ["Ga", 0.5, 0.5, 0.227], ["Ga", 0.6667, 0.8333, 0.227], ["Ga", 0.5, 0.0, 0.227], ["Ga", 0.6667, 0.3333, 0.227], ["Ga", 0.8333, 0.6667, 0.227], ["Ga", 0.8333, 0.1667, 0.227], ["N", 0.1667, 0.6667, 0.241], ["N", 0.3333, 1.0, 0.241], ["N", 0.1667, 0.1667, 0.241], ["N", 0.3333, 0.5, 0.241], ["N", 0.5, 0.8333, 0.241], ["N", 0.5, 0.3333, 0.241], ["N", 0.6667, 0.6667, 0.241], ["N", 0.8333, 1.0, 0.241], ["N", 0.6667, 0.1667, 0.241], ["N", 0.8333, 0.5, 0.241], ["N", 0.0, 0.8333, 0.241], ["N", 1.0, 0.3333, 0.241], ["H", 0.3333, 1.0, 0.2633], ["H", 0.1667, 0.1667, 0.2633], ["H", 0.3333, 0.5, 0.2633], ["H", 0.5, 0.8333, 0.2633], ["H", 0.6667, 0.6667, 0.2633], ["H", 0.6667, 0.1667, 0.2633], ["H", 0.8333, 0.5, 0.2633], ["H", 0.0, 0.8333, 0.2633], ["H", 1.0, 0.3333, 0.2633], ["O", 0.1544, 0.289, 0.9632], ["Al", 0.1373, 0.3863, 0.8134], ["Y", 0.5262, 0.1534, 0.6705], ["O", 0.0943, 0.4594, 0.921], ["O", 0.7918, 0.5886, 0.7573], ["O", 0.9669, 0.9855, 0.96], ["O", 0.0583, 0.1821, 0.9085], ["O", 0.4602, 0.6225, 0.9019], ["O", 0.2402, 0.9037, 0.8493], ["O", 0.2121, 0.0203, 0.8066], ["O", 0.4872, 0.4844, 0.8556], ["O", 0.8827, 0.1905, 0.6539], ["Al", 0.7837, 0.822, 0.6789], ["O", 0.9581, 0.3285, 0.8107], ["Y", 0.6311, 0.492, 0.6824], ["O", 0.2819, 0.0026, 0.9074], ["O", 0.5167, 0.2161, 0.918], ["Al", 0.41, 0.6054, 0.7843], ["O", 0.7621, 0.737, 0.803], ["Al", 0.0903, 0.87, 0.8286], ["Al", 0.174, 0.1261, 0.7786], ["O", 0.5124, 0.969, 0.6496], ["O", 0.7672, 0.007, 0.799], ["Al", 0.4691, 0.9247, 0.722], ["O", 0.4624, 0.1159, 0.8665], ["Y", 0.1347, 0.6759, 0.9297], ["O", 0.3879, 0.3387, 0.9097], ["Al", 0.9329, 0.359, 0.9376], ["Al", 0.1573, 0.8624, 0.7383], ["Al", 0.7918, 0.5161, 0.8858], ["O", 0.0668, 0.1672, 0.7525], ["Al", 0.0016, 0.2729, 0.7398], ["Al", 0.8245, 0.8262, 0.9442], ["O", 0.949, 0.4985, 0.9618], ["O", 0.4824, 0.8782, 0.8586], ["Al", 0.7489, 0.7181, 0.7481], ["Y", 0.9373, 0.5337, 0.7783], ["O", 0.0408, 0.0306, 0.6525], ["O", 0.4622, 0.2463, 0.8181], ["O", 0.8192, 0.1701, 0.7469], ["O", 0.3475, 0.2132, 0.7614], ["Al", 0.0069, 0.1632, 0.6724], ["O", 0.0261, 0.29, 0.7016], ["O", 0.0229, 0.5309, 0.6556], ["O", 0.0958, 0.8266, 0.7021], ["O", 0.3217, 0.1137, 0.654], ["O", 0.4714, 0.9776, 0.9575], ["O", 0.1289, 0.7085, 0.756], ["Al", 0.3718, 0.178, 0.8933], ["O", 0.253, 0.5626, 0.8059], ["O", 0.5525, 0.9521, 0.7585], ["O", 0.3438, 0.8345, 0.6926], ["Al", 0.6353, 0.3013, 0.8323], ["O", 0.5637, 0.6253, 0.7567], ["O", 0.0551, 0.4354, 0.7559], ["Al", 0.8373, 0.8174, 0.871], ["Al", 0.664, 0.9791, 0.8668], ["O", 0.8323, 0.6808, 0.9598], ["O", 0.5151, 0.7427, 0.8089], ["Al", 0.3356, 0.0105, 0.9445], ["O", 0.6549, 0.8306, 0.656], ["O", 0.3186, 0.7869, 0.9031], ["O", 0.3606, 0.6514, 0.6534], ["Al", 0.3403, 0.4839, 0.6665], ["O", 0.6363, 0.2702, 0.759], ["Al", 0.8092, 0.6346, 0.822], ["O", 0.8276, 0.3771, 0.7069], ["Al", 0.3313, 0.0908, 0.8381], ["O", 0.7016, 0.8424, 0.8546], ["O", 0.8092, 0.699, 0.6565], ["O", 0.6742, 0.8274, 0.9589], ["O", 0.3448, 0.993, 0.7373], ["O", 0.2122, 0.3949, 0.8497], ["O", 0.8849, 0.1987, 0.9569], ["Al", 0.6934, 0.8362, 0.8149], ["O", 0.1872, 0.8572, 0.9599], ["O", 0.7089, 0.349, 0.8677], ["Y", 0.5083, 0.8265, 0.9293], ["Al", 0.7172, 0.2369, 0.7286], ["Al", 0.4874, 0.6513, 0.724], ["Al", 0.7324, 0.9962, 0.7602], ["Al", 0.1797, 0.5942, 0.7399], ["O", 0.9049, 0.9907, 0.6967], ["O", 0.5422, 0.816, 0.7082], ["O", 0.2795, 0.1914, 0.8599], ["O", 0.7097, 0.6974, 0.709], ["O", 0.801, 0.6451, 0.8606], ["O", 0.1806, 0.3347, 0.6546], ["Y", 0.3982, 0.6444, 0.8496], ["Al", 0.1573, 0.983, 0.6718], ["O", 0.4821, 0.4784, 0.65], ["O", 0.1793, 0.0902, 0.7058], ["O", 0.9916, 0.9275, 0.8507], ["O", 0.7291, 0.4581, 0.8111], ["O", 0.17, 0.2382, 0.8081], ["Y", 0.5642, 0.4233, 0.7727], ["Al", 0.5177, 0.5035, 0.8931], ["O", 0.5954, 0.0914, 0.7088], ["O", 0.3487, 0.6332, 0.749], ["O", 0.4594, 0.4603, 0.9602], ["O", 0.1561, 0.8347, 0.6515], ["Al", 0.0022, 0.0117, 0.7297], ["Al", 0.342, 0.1633, 0.7244], ["Al", 0.3501, 0.3513, 0.8324], ["O", 0.6406, 0.0459, 0.9002], ["O", 0.9887, 0.7, 0.8144], ["Al", 0.6518, 0.2142, 0.8985], ["O", 0.3605, 0.1673, 0.9619], ["O", 0.7926, 0.3461, 0.9186], ["O", 0.8282, 0.1178, 0.8538], ["Al", 0.0138, 0.1505, 0.9445], ["O", 0.6622, 0.3531, 0.6522], ["O", 0.6529, 0.1676, 0.816], ["Al", 0.9804, 0.4189, 0.6868], ["Al", 0.1592, 0.7268, 0.6808], ["Y", 0.057, 0.1644, 0.8635], ["O", 0.6591, 0.3902, 0.963], ["Y", 0.4789, 0.0861, 0.7793], ["Al", 0.8111, 0.1669, 0.8179], ["O", 0.9295, 0.6098, 0.9105], ["O", 0.6625, 0.5067, 0.9111], ["O", 0.4118, 0.5087, 0.7013], ["O", 0.8233, 0.8442, 0.9072], ["O", 0.8174, 0.9021, 0.7497], ["Al", 0.8024, 0.5193, 0.9412], ["Al", 0.3616, 0.9242, 0.8775], ["Al", 0.488, 0.82, 0.6701], ["Y", 0.2825, 0.4533, 0.9318], ["O", 0.1265, 0.5777, 0.7036], ["Al", 0.4951, 0.332, 0.9435], ["O", 0.4202, 0.4591, 0.7997], ["O", 0.3257, 0.6562, 0.957], ["O", 0.493, 0.2824, 0.7061], ["O", 0.0842, 0.9525, 0.7561]]}, "definitions": "The barrier for holes is the channel's valence edge less the insulator's, and that for electrons is the insulator's conduction edge less the channel's. By our own rule, the glass's valence edge passes over one filled level for every 20 anions, which in oxides usually puts it 0.2 to 0.7 eV under the highest, and with nitrogen can put it further. Its conduction edge passes over up to as many empty levels that are spread over fewer than ten atoms.", "run_times": ["r²SCAN and HSE06 on the channel's crystal (4 atoms): 11 s on 16 vCPUs (Intel Xeon).", "melt, quench and vibrations of the glass with PET-MAD, 6 runs (115 atoms): 1,023 to 2,769 s each on 4 vCPUs (AMD EPYC, Intel Xeon).", "r²SCAN relaxation of the glass in the DFT code, 6 runs (115 atoms): 111 to 410 s each on 16 vCPUs (AMD EPYC, Intel Xeon).", "levels of the glass in the DFT code, once with HSE06 and twice with dielectric-dependent PBE0, 6 runs (115 atoms): 162 to 197 s each on 16 vCPUs (AMD EPYC).", "melt and quench of the insulator on the channel with PET-MAD, 10 runs (302 atoms): 783 to 1,766 s each on 16 vCPUs (AMD EPYC, Intel Xeon).", "r²SCAN relaxation of the stack in the DFT code, 10 runs (392 atoms): 323 to 1,390 s each on 16 vCPUs (AMD EPYC, Intel Xeon)."]}